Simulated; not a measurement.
{"formula": "NaPr(SeO4)2", "space_group": "P-1", "property": "point defect", "of": {"defect": "interstitial Na"}, "method": {"name": "DD-RSH-CAM supercell at one k-point, with the atoms held where r²SCAN left them after a search in PBEsol, and corrected for its size", "program": "VASP 6.6.1, with our DFT code for the band gap and the permittivities, and pydefect 0.10.1 for the correction"}, "notes": ["Charges from +1 to −1 were calculated, in a supercell of 72 atoms whose images lie 9.7 Å apart. There, at one mean-value k-point, away from Γ, VASP relaxed seven defect structures with PBEsol, and then, with r²SCAN, the best at each charge that the defect held. A relaxation stops, often at its first step in the second functional, once it is predicted to gain under 4 meV more in the first or 8 meV in the second, and that gain is counted. One that runs out of steps may have up to 50 meV left. The size correction (after Kumagai and Oba) uses a static permittivity of 6.9 to 9.5 by axis.", "Only its likeliest places were calculated, so a lower one may have been missed. Only the nearest neighbours are listed, so longer bonds may be left out.", "In our tests on nine oxides of Zn, Cd or main-group metals, DD-RSH-CAM's gap was always wider than the measured one, by 0.7 eV on average. So this gap may be too wide, and levels may lie nearer one edge or both than is given.", "The remaining notes are on the crystal's structure and ground state.", "Pr is calculated as trivalent, with its 4f electrons held in the core, so their moment and levels are left out. Its PAW file is pslibrary's, regenerated with an added f projector that was set by agreement with VASP.", "Pr's filled 4f level can really lie above the anions' bands, and narrow the gap greatly.", "The gap in r²SCAN is usually too narrow, unless a real 4f level lies inside it."], "caution": "Some of these results are doubtful; see the notes after them.", "values": {"host_band_gap_eV": 8.46, "stable_charges": [1], "further_charges_may_be_stable": true, "transition_levels": []}, "structure": {"cell": {"a": 6.611, "b": 7.158, "c": 7.382, "alpha": 80.85, "beta": 82.91, "gamma": 89.58}, "sites": [["Na", "2i", 0.0723, 0.1915, 0.2171], ["Pr", "2i", 0.3566, 0.694, 0.3009], ["Se", "2i", 0.1339, 0.3146, 0.7162], ["Se", "2i", 0.4274, 0.7856, 0.7883], ["O", "2i", 0.0058, 0.8534, 0.3381], ["O", "2i", 0.0327, 0.5161, 0.2613], ["O", "2i", 0.2575, 0.2443, 0.8932], ["O", "2i", 0.2725, 0.7972, 0.9784], ["O", "2i", 0.2859, 0.7865, 0.6201], ["O", "2i", 0.3213, 0.3871, 0.5481], ["O", "2i", 0.4096, 0.0356, 0.2593], ["O", "2i", 0.4358, 0.4052, 0.1812]], "relaxed_in": "r²SCAN", "starting_structure": "a calculated one from the Materials Project"}, "ground_state": {"method": "r²SCAN", "program": "our DFT code", "energy_above_hull_meV_per_atom": 0, "magnetic_order_without_4f_moments": "none"}, "notes_on_the_results": {"notes": ["VASP then ran DD-RSH-CAM on three of the defect's structures and on the perfect cell, with the atoms held. Those are the states that were stable in r²SCAN or might become so, and the hybrid hasn't tested any other charge. The valence-band top is the perfect cell's highest level, moved by r²SCAN's step from its k-point to the true top, and the gap of 8.5 eV is DD-RSH-CAM's by our DFT code. The 4f electrons of Pr are held in the core, so any band edge, level or trapping that they would bring is left out. DD-RSH-CAM's share of exact exchange falls from 100% at short range to 34% at long range, which is the inverse of the crystal's electronic permittivity, and is half way between at 0.4 Å.", "The study in r²SCAN has these doubts. A charge more negative than 0 would be unusual for this defect, and isn't counted. Whether a charge more negative than +1 is stable isn't known, since that turns on an energy that this method can't give. The hybrid ran only on its structures, so a level beside a charge of −1 isn't settled here either.", "As the Fermi level rises through the gap, the defect's charge seems to go from +1 to −1. (+1/−1) isn't settled, and came out 5.96 eV above the valence-band top and 2.50 eV below the conduction-band bottom. It takes more than one electron at once (negative U), and there the charge 0 lies 0.49 eV higher.", "Counting from the valence-band top, the study from r²SCAN's energies, in HSE06's gap of 5.8 eV, has (+1/−1) at 4.11 eV. That puts (+1/−1) 1.67 eV below HSE06's conduction-band bottom. Not all of that study's levels are settled.", "At a charge of +1, it has 6 O at 2.29 to 2.46 Å, and 2 Na atoms have moved 0.9 Å away from it. At a charge of −1, it has 4 O at 2.17 to 2.32 Å, and one O atom has moved 0.9 Å off its site.", "At a charge of −1, DD-RSH-CAM leaves a force of 1.9 eV/Å, net of any in the perfect cell, on an atom, so that state might gain up to some tenths of an eV by relaxing.", "At a charge of −1 the defect has more electrons than its kind usually holds. The extra electrons may be trapped on the host's atoms beside it, and no run shows whether they would be lower if trapped far away."], "on_the_method": {"known_error": "This sort of defect wasn't checked systematically, but donors' levels deeper than 0.1 eV were 0.4 eV from measured ones on average, and anion vacancies' 0.2 eV."}}, "run_times": {"this_property": ["Our DFT code, r²SCAN DFPT permittivity and Born charges with their ground state (24 atoms, 36 k-points, 4×4×4 k-mesh for the field's response in a reduced basis): 3.3 min on 16 vCPUs (AMD EPYC).", "Our DFT code, RPA@r²SCAN dielectric matrix at one q-point with its ground state (24 atoms, 2 k-points, 1,427 empty bands, 150 eV screening cutoff): 59 s on 16 vCPUs (Intel Xeon).", "Our DFT code, DD-RSH-CAM single point (24 atoms, 16 k-points): 1.7 min on 16 vCPUs (AMD EPYC).", "Our DFT code, r²SCAN single point (24 atoms, 36 k-points): 24 s on 4 vCPUs (AMD EPYC).", "Our DFT code, HSE06 single point (24 atoms, 16 k-points): 1.8 min on 16 vCPUs (AMD EPYC).", "Our DFT code, r²SCAN single point with band energies (24 atoms, 60 k-points, bands at 4 k-points): 10 s on 16 vCPUs (AMD EPYC).", "Our DFT code, r²SCAN DFPT Γ-point phonons, permittivity and Born charges with their ground state (24 atoms, 36 k-points, 4×4×4 k-mesh for the field's response in a reduced basis): 30 min on 16 vCPUs (AMD EPYC).", "pydefect, finite-size charge corrections, 9 runs: 2 to 3 s each on 4 vCPUs (AMD EPYC), summing to 19 s.", "Its runs, timed or not, include those on the perfect crystal, and the semilocal search for the defect's structures."]}}